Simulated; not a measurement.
{"formula": "Pd3CrSe4", "space_group": "P-43m", "property": "band gap", "method": {"name": "HSE06, without phonons or spin–orbit coupling", "program": "dft", "known_error": "In our tests HSE06 left no gap in two magnets that are measured to have one of about 1 eV or more."}, "notes": ["The calculation keeps the crystal's symmetry, so it could miss a gap that needs orbitals or charges to order, or atoms to pair.", "The remaining notes are on the crystal's structure and ground state.", "Without a U, r²SCAN can turn an insulating sulfide or selenide with moments into a metal, as r²SCAN did GaV₄S₈ in our tests, though most such metals had no gap in HSE06 either."], "caution": "Some of these results are doubtful; see the notes after them.", "values": {"band_gap_eV": 0.0, "sizes_of_the_largest_moments_within_atomic_spheres_μB": {"Cr": 2.17, "Se": 0.22}}, "structure": {"cell": {"a": 5.796}, "sites": [["Pd", "3c", 0, 0.5, 0.5], ["Cr", "1b", 0.5, 0.5, 0.5], ["Se", "4e", 0.2683, 0.2683, 0.2683]], "relaxed_in": "r²SCAN", "starting_structure": "a calculated one from the Alexandria database"}, "ground_state": {"method": "r²SCAN", "program": "dft", "energy_above_hull_meV_per_atom": 207, "band_gap_eV": 0.0, "magnetic_order": "antiferromagnetic", "kind_of_order_is_decided_in_this_method": false}, "notes_on_the_results": {"notes": ["The moments change markedly in HSE06: one on Cr is 2.17 μB, against 0.52 μB in r²SCAN.", "The remaining notes are on the crystal's structure and ground state.", "The magnetic order is undecided, since the lowest states are too close to rank with confidence. Only some starts reach its moments, and DFT often gives such a metal moments that the real one lacks, so this one's may not be real."]}, "run_times": {"this_property": ["HSE06 single point with band energies, 2 runs (16 atoms, 4×4×4 k-mesh, bands at 3 k-points, spin-polarised): 2.9 min each on 32 vCPUs (AMD EPYC).", "PBEsol+U single point, 2 runs (16 atoms, 2×2×2 k-mesh, spin-polarised): 9 s each on 4 vCPUs (AMD EPYC).", "PBEsol+U search for the lowest filling of the orbitals (16 atoms, 2×2×2 k-mesh, spin-polarised, light settings): 9 s on 4 vCPUs (AMD EPYC).", "Together these used 3.1 vCPU-hours."]}}